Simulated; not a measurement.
{"formula": "MgCu6Ge2", "space_group": "P4/mmm", "property": "band gap", "method": {"name": "HSE06, without phonons or spin–orbit coupling", "program": "dft", "known_error": "In our tests HSE06 closed several narrow gaps, of up to 0.3 eV, and an optical one of 0.75 eV. A zero can also be false where the real crystal has a lower symmetry."}, "structure": {"cell": {"a": 3.978, "c": 8.03}, "sites": [["Mg", "1a", 0, 0, 0], ["Cu", "1b", 0, 0, 0.5], ["Cu", "1d", 0.5, 0.5, 0.5], ["Cu", "4i", 0, 0.5, 0.3135], ["Ge", "2h", 0.5, 0.5, 0.1502]], "relaxed_in": "r²SCAN", "starting_structure": "a calculated one from the Alexandria database"}, "values": {"band_gap_eV": 0.0}, "ground_state": {"method": "r²SCAN", "program": "dft", "energy_above_hull_meV_per_atom": 100, "band_gap_eV": 0.0, "magnetic_order": "none"}, "run_times": {"this_property": ["HSE06 single point with band energies (9 atoms, 128 k-points, bands at 7 k-points): 29 s on 16 vCPUs (Intel Xeon)."]}}